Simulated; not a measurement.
{"series": "Loss of X from B(OiPr)X2 as a radical, in the gas", "what_changes": "the ligand X", "about": "These values are gathered from the members' own records, and the series may have further members that aren't given here. A pair of members is compared in the methods that have both. The methods disagree on it if two put it in opposite orders, each by more than any stated margin, and it's otherwise too close to tell if one is within that margin. Signs are counted likewise. A percentage is null where the mean size is within the margin. Agreement between methods doesn't show that they're right.", "quantities": [{"quantity": "the reaction's enthalpy at 298 K, in kJ/mol", "methods_and_checks": ["Single points, in Gaussian bases, on PBE0-D3(BJ) structures, with shared vibrational and spin–orbit terms. CCSD(T) is in a triple-zeta basis, with MP2's correction to quadruple zeta. A member may never have been made. The check that follows covers only the members that are marked as within it. On 36 measured main-group bond enthalpies (nearly all to H, halogens or alkyls, and none of them to Ga or In), ωB97M-V is off by a mean of 10 kJ/mol (3.1%), and passes the marks that were set beforehand."], "members": [{"member": "BH2(OiPr) (X = H)", "ωB97M-V": 438.7, "PBE0-D3(BJ)": 416.6, "r²SCAN-D4": 413.5, "ωB97M(2)": 435.7, "CCSD(T)": 434.5}, {"member": "BMe2(OiPr) (X = Me)", "ωB97M-V": 434.7, "PBE0-D3(BJ)": 414.7, "r²SCAN-D4": 394.3, "ωB97M(2)": 431.3, "CCSD(T)": 423.4}, {"member": "BCl2(OiPr) (X = Cl)", "ωB97M-V": 510.6, "PBE0-D3(BJ)": 494.2, "r²SCAN-D4": 488.5, "ωB97M(2)": 503.5, "CCSD(T)": 495.9}, {"member": "B(NMe2)2(OiPr) (X = NMe2, dimethylamido)", "ωB97M-V": 460.2, "PBE0-D3(BJ)": 432.3, "r²SCAN-D4": 413.8, "ωB97M(2)": 457.2, "CCSD(T)": 453.7}], "agreement": {"margin": 4.0, "all methods": {"on_each_member's_sign": {"agree": 4, "disagree": 0}, "on_each_pair's_order": {"agree": 4, "disagree": 0, "too_close_to_tell": 2}}, "PBE0-D3(BJ) against ωB97M-V": {"on_each_member's_sign": {"agree": 4, "disagree": 0}, "on_each_pair's_order": {"agree": 5, "disagree": 0, "too_close_to_tell": 1}, "mean_difference": -21.6, "mean_absolute_difference_as_percent_of_the_mean_size": 4.7, "mean_absolute_difference_in_changes_between_members_as_percent_of_their_mean_size": 14.7}, "r²SCAN-D4 against ωB97M-V": {"on_each_member's_sign": {"agree": 4, "disagree": 0}, "on_each_pair's_order": {"agree": 4, "disagree": 0, "too_close_to_tell": 2}, "mean_difference": -33.5, "mean_absolute_difference_as_percent_of_the_mean_size": 7.3, "mean_absolute_difference_in_changes_between_members_as_percent_of_their_mean_size": 35.4}, "ωB97M(2) against ωB97M-V": {"on_each_member's_sign": {"agree": 4, "disagree": 0}, "on_each_pair's_order": {"agree": 5, "disagree": 0, "too_close_to_tell": 1}, "mean_difference": -4.12, "mean_absolute_difference_as_percent_of_the_mean_size": 0.9, "mean_absolute_difference_in_changes_between_members_as_percent_of_their_mean_size": 5.1}, "CCSD(T) against ωB97M-V": {"on_each_member's_sign": {"agree": 4, "disagree": 0}, "on_each_pair's_order": {"agree": 5, "disagree": 0, "too_close_to_tell": 1}, "mean_difference": -9.18, "mean_absolute_difference_as_percent_of_the_mean_size": 2.0, "mean_absolute_difference_in_changes_between_members_as_percent_of_their_mean_size": 14.6}}}, {"quantity": "the length of the bond that breaks, in Å", "methods_and_checks": ["Relaxed in PBE0-D3(BJ), in the DFT code. On 33 measured gas-phase bond lengths, PBE0-D3(BJ) is off by a mean of 0.009 Å (0.5%), and passes the marks that were set beforehand."], "members": [{"member": "BH2(OiPr) (X = H)", "PBE0-D3(BJ)": 1.203}, {"member": "BMe2(OiPr) (X = Me)", "PBE0-D3(BJ)": 1.579}, {"member": "BCl2(OiPr) (X = Cl)", "PBE0-D3(BJ)": 1.765}, {"member": "B(NMe2)2(OiPr) (X = NMe2, dimethylamido)", "PBE0-D3(BJ)": 1.433}]}]}